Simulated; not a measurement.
{"formula": "LuInO3", "space_group": "Pnma", "property": "electric field gradients and quadrupole couplings", "method": {"name": "r²SCAN", "program": "dft", "known_error": "In our tests on 74 crystals, 83 quadrupole couplings of various elements lay typically 10% from the measured ones, and within 25% four times in five, though small ones can be far off."}, "notes": ["The gradients are for atoms at rest. Vzz is the tensor's principal value of largest size. A coupling is the size of eQVzz/h, for the isotope's tabulated quadrupole moment Q (Stone, IAEA, INDC(NDS)-0833, 2021). A site's number counts its element's sites in the structure's order.", "Spin–orbit coupling is left out, which can move the gradients at and beside Lu and In. In our tests it moved some heavy elements' by next to nothing, and Bi's in Bi₂Se₃ by over half.", "The remaining notes are on the crystal's structure and ground state.", "The gap in r²SCAN is typically 20 to 30% too narrow, by our tests."], "caution": "Some of these results are doubtful; see the notes after them.", "values": {"sites": {"Lu": {"Vzz_1e21_V_per_m2": -26.4, "asymmetry": 0.9, "isotope": "175Lu", "quadrupole_coupling_size_MHz": 2226, "highest_NQR_line_MHz": 436}, "In": {"Vzz_1e21_V_per_m2": 8.0, "asymmetry": 0.51, "Vzz_axis": "at 83° to its shortest bond (to O)", "isotope": "115In", "quadrupole_coupling_size_MHz": 149, "highest_NQR_line_MHz": 24.4}, "O1": {"Vzz_1e21_V_per_m2": 4.64, "asymmetry": 0.31, "isotope": "17O", "quadrupole_coupling_size_MHz": 2.87, "highest_NQR_line_MHz": 0.846}, "O2": {"Vzz_1e21_V_per_m2": 4.57, "asymmetry": 0.34, "isotope": "17O", "quadrupole_coupling_size_MHz": 2.83, "highest_NQR_line_MHz": 0.83}}}, "structure": {"cell": {"a": 5.719, "b": 8.158, "c": 5.402}, "sites": [["Lu", "4c", 0.0637, 0.25, 0.4744], ["In", "4a", 0, 0, 0], ["O", "4c", 0.4237, 0.25, 0.6518], ["O", "8d", 0.1907, 0.5799, 0.687]], "relaxed_in": "r²SCAN", "starting_structure": "a guess, made by putting other elements into a known structure and scaling its cell"}, "ground_state": {"method": "r²SCAN", "program": "dft", "energy_above_hull_meV_per_atom": 77, "magnetic_order": "none"}, "notes_on_the_results": {"notes": ["By Löwdin's projections, In's p orbital along the axis of Vzz holds 0.40 electrons, and the two across it 0.42 each on average. These counts move charge from anions to cations, so they compare only between sites with like neighbours, and to about 0.03 electron. In our tests an imbalance of under 0.2 electron followed the gradient poorly.", "Where the asymmetry is near 1, Vzz's sign and axis say little.", "The remaining notes are on the crystal's structure and ground state.", "Another structure of this formula, one built by analogy in space group P6_3cm, lies 44 meV per atom below the crystal."]}, "run_times": {"this_property": ["r²SCAN single point with electric field gradients (20 atoms, 150 k-points): 31 s on 4 vCPUs (AMD EPYC).", "r²SCAN single point (20 atoms, 150 k-points): 40 s on 4 vCPUs (AMD EPYC).", "Together these used 4.7 vCPU-minutes."]}}